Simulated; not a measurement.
{"material": "Fd-3m LaPt₂(100) on Pnma Ir₃Si₄(100)", "family": "joints between two conductors", "design": {"substrate": "Ir3Si4", "film": "LaPt2", "fit": 1}, "method": "One abrupt interface between two stoichiometric slabs in vacuum, at 0 K, with the film strained to the substrate. Indices are on the axes of each space group's standard setting. Each crystal was relaxed beforehand in r²SCAN+rVV10 in VASP. The learned potential PET-MAD ranked its faces and endings, and with D3 chose the arrangement, and but for magnetic metals and some other magnets set the film's thinning and inner displacements and each slab's far face, which DFT holds as they are. r²SCAN+rVV10 in our DFT code (PAW, 480 eV, dipole correction) relaxed up to 6 Å on each side of the interface, and the same atoms of each slab alone, for up to three pairs of endings. The values are those of the pair with the highest work of separation less the cost of its two cuts, which is the potential's less what the bare slabs gain in DFT.", "check_against_measurements": {"summary": "The works were compared with published values for 30 pairs. The 6 pairs of solid elements, whose values rest on estimated surface energies, were 0.27 J/m² off (root mean square), but the 24 of a metal on a carbide, nitride or boride, mostly measured as liquid drops and then raised by 28% (the median by which the solid metals' calculated surface energies exceed their liquids' measured surface tensions), were 1.3 J/m² too high on average, and their differences hardly beat predicting none (1.15 against 1.26 J/m²). The work functions of 41 faces, nearly all of elements, were 0.31 eV off, and 0.11 eV too low on average. Works between other compounds, and the distance, are unchecked. About a fifth of the library was added after this comparison: most of its magnets, ordered alloys and semimetals, every crystal of over 24 atoms, and those with Pr, Nd or a noble gas.", "properties": {"work of separation": {"bar": "missed, with an error in a change of 1.18 J/m², against a bar of 0.45 and 1.44 for predicting no change", "least_change_taken_as_resolved": "1.45 J/m²"}, "contact potential": {"bar": "missed, with an error in a change of 0.41 eV, against a bar of 0.30 and 0.82 for predicting no change", "least_change_taken_as_resolved": "0.45 eV"}}}, "warnings": ["Only those faces of Ir₃Si₄ that have small cells were tried, so it may have one of lower energy.", "Nothing tests how far the two crystals would react in time, or whether this interface could be grown. Other faces, endings or oxygen contents can give very different values."], "substrate": {"formula": "Ir3Si4", "space_group": "Pnma", "lattice_lengths_A": [18.859, 3.691, 5.79], "face": "(100)", "cells_in_the_ending": 1, "outer_planes_before_relaxing": "Si, Si at 1.0 Å, Ir₂ at 1.6 Å, Si at 2.6 Å", "on_the_relaxed_bare_face": "each element's outermost atom lies at a depth of 0.0 Å for Si and 1.5 Å for Ir", "bare_work_function_eV": 4.54}, "film": {"formula": "LaPt2", "space_group": "Fd-3m", "lattice_lengths_A": [7.801, 7.801, 7.801], "face": "(100)", "cells_in_the_ending": 1, "outer_planes_before_relaxing": "Pt₂, La at 1.0 Å, Pt₂ at 2.0 Å, La at 2.9 Å", "on_the_relaxed_bare_face": "each element's outermost atom lies at a depth of 0.0 Å for Pt and 0.5 Å for La", "note": "The lattice lengths are the unstrained crystal's, and the bare levels the strained film's.", "bare_work_function_eV": 4.05}, "fit": "2 cells of LaPt₂(100) on 3 of Ir₃Si₄(100), with [011] along [001], in 64.1 Å² and 120 atoms; the film is strained by +5.0% and +0.4% in the plane and −3.4% along its normal", "values": {"work_of_separation_J_per_m2": 3.25, "shortest_distance_across_A": 2.29, "contact_potential_eV": -0.49}, "standard_errors": {"work_of_separation_J_per_m2": 0.04, "contact_potential_eV": 0.41, "shortest_distance_across_A": 0.02}, "definitions": {"work_of_separation_J_per_m2": "The energy to part the interface into two relaxed slabs, with the film still strained.", "shortest_distance_across_A": "The shortest distance between an atom of the substrate and one of the film.", "contact_potential_eV": "The film's work function less the substrate's, on the bare faces that join.", "standard_errors": "Rough allowances for tied endings, a field in a slab, charge in r²SCAN's bands or a semimetal's gap on the k-mesh. They aren't statistical, and leave out the method's own error."}, "search": ["the learned potential PET-MAD, with D3's dispersion, relaxed 96 placings of 9 pairs of endings, and has a work of separation of 3.54 J/m² for this one", "Ir₃Si₄ ends, before relaxing and in one cell of its face, in Si, Si at 1.0 Å, Ir₂ at 1.6 Å, Si at 2.6 Å", "LaPt₂ ends, before relaxing and in one cell of its face, in Pt₂, La at 1.0 Å, Pt₂ at 2.0 Å, La at 2.9 Å"], "other_endings": ["in the same DFT with Ir₃Si₄ ending in Si, Ir at 0.3 Å, Ir at 1.5 Å, Si at 1.9 Å and LaPt₂ ending in Pt, La at 1.0 Å, Pt₂ at 2.0 Å, La at 2.9 Å (the cut goes through a plane of Pt₂, and leaves it partly filled, with Pt), which ranks 0.00 J/m² behind: contact potential −1.31 eV and work of separation 3.32 J/m², with a bare work function of 4.75 eV for Ir₃Si₄, a bare work function of 3.44 eV for LaPt₂ and Pt–Si nearest across (its joined cell's furthest atom, of Pt, moved 0.95 Å)", "in the same DFT with LaPt₂ ending in Pt, La at 1.0 Å, Pt₂ at 2.0 Å, La at 2.9 Å (the cut goes through a plane of Pt₂, and leaves it partly filled, with Pt), which ranks 0.12 J/m² behind: contact potential −1.10 eV and work of separation 3.19 J/m², with a bare work function of 3.44 eV for LaPt₂ and Pt–Si nearest across (its joined cell's furthest atom, of Si, moved 0.54 Å)", "another pair of endings ties with the first, in this ranking or in the potential's alone, so its values could have come first"], "bonding": "shortest distance across 2.29 Å (Pt–Si, the film's atom first); contacts within 1.17 times their covalent radii and 0.7 Å of both atoms' shortest: Pt–Si 14.0 per nm² at 2.29–2.52 Å, Pt–Ir 4.7 per nm² at 2.90–3.02 Å, La–Si 3.1 per nm² at 2.99–3.11 Å, La–Ir 3.1 per nm² at 3.48–3.62 Å", "structure": {"cell_A": [[0.0, 5.79, 0.0], [-11.073, 0.0, 0.0], [0.0, 0.0, 43.2]], "symbols": "Si Ir Ir Si Si Si Ir Ir Si Si Ir Ir Si Si Si Ir Ir Si Si Si Ir Ir Si Si Ir Ir Si Si Si Ir Ir Si Si Si Ir Ir Si Si Ir Ir Si Si Si Ir Ir Si Si Si Ir Ir Si Si Ir Ir Si Si Si Ir Ir Si Si Si Ir Ir Si Si Ir Ir Si Si Si Ir Ir Si Si Si Ir Ir Si Si Ir Ir Si Si La Pt Pt La Pt Pt La Pt Pt La Pt Pt La Pt Pt La Pt Pt La Pt Pt La Pt Pt La Pt Pt La Pt Pt La Pt Pt La Pt Pt", "substrate_atoms": 84, "positions_from_the_learned_potential_A": [[-4.61, 2.58, 6.95], [-6.46, 1.19, 7.29], [-4.62, 4.55, 8.34], [-6.46, 3.06, 8.68], [-6.46, 0.39, 9.45], [-4.61, 3.53, 10.45], [-6.46, 2.26, 11.04], [-4.62, 0.01, 11.07], [-6.46, 4.54, 12.08], [-4.61, 1.64, 12.83], [-6.46, 2.89, 13.85], [-4.61, 5.17, 13.89], [-6.46, 0.65, 14.46], [-4.61, 3.34, 15.46], [-4.61, 0.15, 16.23], [-6.46, 1.76, 16.58], [-4.61, 4.03, 17.76], [-6.46, 5.64, 18.11], [-6.46, 2.45, 18.88], [-4.62, 5.16, 19.89], [-6.46, 0.63, 20.42], [-4.61, 2.89, 20.47], [-6.48, 4.1, 21.52], [-4.55, 1.33, 22.28], [-6.48, 0.05, 23.15], [-4.61, 3.62, 23.25], [-6.44, 2.36, 24.08], [-4.54, 5.62, 24.49], [-0.92, 2.58, 6.95], [-2.77, 1.19, 7.29], [-0.92, 4.55, 8.34], [-2.77, 3.06, 8.68], [-2.77, 0.39, 9.45], [-0.92, 3.53, 10.45], [-2.77, 2.26, 11.04], [-0.93, 0.01, 11.07], [-2.77, 4.54, 12.08], [-0.92, 1.64, 12.83], [-2.77, 2.89, 13.85], [-0.92, 5.17, 13.89], [-2.77, 0.65, 14.46], [-0.92, 3.34, 15.46], [-0.92, 0.15, 16.23], [-2.77, 1.76, 16.58], [-0.92, 4.03, 17.76], [-2.77, 5.64, 18.11], [-2.77, 2.45, 18.88], [-0.92, 5.16, 19.89], [-2.77, 0.64, 20.43], [-0.91, 2.89, 20.46], [-2.75, 4.13, 21.49], [-0.92, 1.4, 22.28], [-2.6, 0.03, 23.19], [-0.93, 3.54, 23.31], [-2.8, 2.32, 24.05], [-1.32, 4.99, 25.15], [-8.3, 2.58, 6.95], [-10.15, 1.19, 7.29], [-8.31, 4.55, 8.34], [-10.15, 3.06, 8.68], [-10.15, 0.39, 9.45], [-8.3, 3.53, 10.45], [-10.15, 2.26, 11.04], [-8.31, 0.01, 11.07], [-10.15, 4.54, 12.08], [-8.3, 1.64, 12.83], [-10.15, 2.89, 13.85], [-8.3, 5.17, 13.89], [-10.15, 0.65, 14.46], [-8.3, 3.34, 15.46], [-8.3, 0.15, 16.23], [-10.15, 1.76, 16.58], [-8.3, 4.03, 17.76], [-10.15, 5.64, 18.11], [-10.15, 2.45, 18.88], [-8.3, 5.14, 19.9], [-10.14, 0.63, 20.47], [-8.33, 2.88, 20.52], [-10.16, 4.14, 21.53], [-8.42, 1.27, 22.33], [-10.38, 5.76, 23.31], [-8.39, 3.52, 23.35], [-10.2, 2.2, 24.1], [-8.34, 5.55, 24.48], [-9.84, 0.91, 36.25], [-7.07, 2.46, 35.37], [-7.06, 5.15, 35.36], [-9.84, 3.8, 34.51], [-5.67, 0.91, 33.59], [-8.47, 0.91, 33.59], [-7.07, 3.81, 32.57], [-9.84, 5.25, 31.68], [-9.83, 2.36, 31.68], [-7.07, 0.92, 30.74], [-8.48, 3.81, 29.8], [-5.66, 3.81, 29.84], [-9.98, 0.94, 28.88], [-7.02, 2.37, 28.06], [-7.01, 5.28, 28.06], [-9.74, 3.91, 26.67], [-5.93, 0.94, 25.98], [-8.54, 1.03, 26.37], [-4.3, 0.91, 36.25], [-1.53, 2.46, 35.37], [-1.53, 5.15, 35.36], [-4.31, 3.8, 34.51], [-0.13, 0.91, 33.59], [-2.93, 0.91, 33.59], [-1.53, 3.81, 32.57], [-4.3, 5.25, 31.68], [-4.3, 2.36, 31.68], [-1.61, 0.88, 30.74], [-2.92, 3.81, 29.74], [-0.16, 3.83, 29.73], [-4.28, 0.77, 28.74], [-1.57, 2.2, 27.98], [-1.54, 4.93, 27.59], [-4.46, 3.58, 26.69], [-0.11, 1.09, 25.99], [-2.95, 0.91, 25.94]], "relaxed_positions_A": [[-4.61, 2.58, 6.95], [-6.46, 1.19, 7.29], [-4.62, 4.55, 8.34], [-6.46, 3.06, 8.68], [-6.46, 0.39, 9.45], [-4.61, 3.53, 10.45], [-6.46, 2.26, 11.04], [-4.62, 0.01, 11.07], [-6.46, 4.54, 12.08], [-4.61, 1.64, 12.83], [-6.46, 2.89, 13.85], [-4.61, 5.17, 13.89], [-6.46, 0.65, 14.46], [-4.61, 3.34, 15.46], [-4.61, 0.15, 16.23], [-6.46, 1.76, 16.58], [-4.61, 4.03, 17.76], [-6.46, 5.64, 18.11], [-6.46, 2.45, 18.88], [-4.62, 5.16, 19.89], [-6.46, 0.62, 20.42], [-4.62, 2.91, 20.49], [-6.47, 4.12, 21.54], [-4.55, 1.34, 22.31], [-6.45, 0.06, 23.17], [-4.61, 3.59, 23.28], [-6.44, 2.34, 24.09], [-4.53, 5.53, 24.58], [-0.92, 2.58, 6.95], [-2.77, 1.19, 7.29], [-0.92, 4.55, 8.34], [-2.77, 3.06, 8.68], [-2.77, 0.39, 9.45], [-0.92, 3.53, 10.45], [-2.77, 2.26, 11.04], [-0.93, 0.01, 11.07], [-2.77, 4.54, 12.08], [-0.92, 1.64, 12.83], [-2.77, 2.89, 13.85], [-0.92, 5.17, 13.89], [-2.77, 0.65, 14.46], [-0.92, 3.34, 15.46], [-0.92, 0.15, 16.23], [-2.77, 1.76, 16.58], [-0.92, 4.03, 17.76], [-2.77, 5.64, 18.11], [-2.77, 2.45, 18.88], [-0.92, 5.16, 19.89], [-2.77, 0.63, 20.42], [-0.91, 2.9, 20.47], [-2.75, 4.14, 21.51], [-0.92, 1.4, 22.32], [-2.66, 0.05, 23.18], [-0.94, 3.56, 23.32], [-2.78, 2.34, 24.09], [-1.3, 5.01, 25.13], [-8.3, 2.58, 6.95], [-10.15, 1.19, 7.29], [-8.31, 4.55, 8.34], [-10.15, 3.06, 8.68], [-10.15, 0.39, 9.45], [-8.3, 3.53, 10.45], [-10.15, 2.26, 11.04], [-8.31, 0.01, 11.07], [-10.15, 4.54, 12.08], [-8.3, 1.64, 12.83], [-10.15, 2.89, 13.85], [-8.3, 5.17, 13.89], [-10.15, 0.65, 14.46], [-8.3, 3.34, 15.46], [-8.3, 0.15, 16.23], [-10.15, 1.76, 16.58], [-8.3, 4.03, 17.76], [-10.15, 5.64, 18.11], [-10.15, 2.45, 18.88], [-8.3, 5.14, 19.9], [-10.14, 0.62, 20.47], [-8.32, 2.9, 20.53], [-10.16, 4.15, 21.56], [-8.41, 1.28, 22.36], [-10.33, 5.79, 23.32], [-8.38, 3.5, 23.37], [-10.23, 2.22, 24.12], [-8.29, 5.49, 24.53], [-9.85, 0.9, 36.29], [-7.08, 2.46, 35.4], [-7.08, 5.14, 35.4], [-9.85, 3.8, 34.54], [-5.68, 0.9, 33.62], [-8.48, 0.9, 33.62], [-7.08, 3.8, 32.6], [-9.85, 5.24, 31.71], [-9.85, 2.35, 31.71], [-7.07, 0.9, 30.74], [-8.48, 3.79, 29.85], [-5.67, 3.79, 29.89], [-9.99, 0.93, 28.9], [-7.04, 2.37, 28.09], [-7.01, 5.27, 28.09], [-9.75, 3.89, 26.7], [-5.93, 0.91, 26.01], [-8.54, 0.99, 26.41], [-4.31, 0.9, 36.29], [-1.54, 2.46, 35.4], [-1.54, 5.14, 35.4], [-4.32, 3.8, 34.54], [-0.15, 0.9, 33.62], [-2.94, 0.9, 33.62], [-1.54, 3.8, 32.6], [-4.31, 5.24, 31.71], [-4.31, 2.35, 31.71], [-1.61, 0.87, 30.73], [-2.93, 3.8, 29.78], [-0.16, 3.8, 29.77], [-4.28, 0.73, 28.76], [-1.57, 2.21, 28.0], [-1.55, 4.91, 27.63], [-4.47, 3.49, 26.76], [-0.1, 1.07, 26.02], [-2.9, 0.88, 25.95]], "largest_force_eV_per_A": 0.024}, "run_times": ["structure search with the learned potential PET-MAD and D3 (120 atoms): 353 s on 16 vCPUs (AMD EPYC).", "r²SCAN+rVV10 relaxation of a slab in our DFT code, 7 runs (36 to 120 atoms): 81 to 712 s each on 16 vCPUs (Intel Xeon).", "r²SCAN+rVV10 single point of a slab in our DFT code, 7 runs (36 to 120 atoms): 51 to 616 s each on 16 vCPUs (Intel Xeon)."]}